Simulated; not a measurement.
{"formula": "HfZn5", "space_group": "Cmmm", "property": "relaxed structure and formation energy", "method": {"name": "r²SCAN", "program": "dft", "known_error": "On alloys and other crystals with few anions or none in our tests, it missed measured formation enthalpies by 0.05 eV per atom and volumes by 1.5% on average. Its competing phases and elements may have used any of our builds. Put on one zero, their energies agreed within 0.13 meV per atom in nine of ten, but about one magnetic run in fifty ended in another state."}, "notes": ["A learned potential took the relaxation's first steps, and DFT finished it. No distortion of lower symmetry was looked for, except any that an order of spins or orbitals brings, so the crystal may be unstable against one.", "The values with spin–orbit coupling rest on a further run, with no atom moved. All the others leave it out.", "The hull is built from a list of measured and predicted phases of these elements, in the same method. Most of those were relaxed by a learned potential and then loosely by DFT, which in a few left the potential's cell as it was.", "In our tests the cohesive energies of 22 transition metals missed by 0.4 eV per atom on average, and a compound carries its elements' errors in proportion.", "The states at the Fermi level are averaged over about 0.1 eV.", "A label such as Zn1 counts that element's sites, in the structure's order.", "The formation energy is relative to hcp Hf and hcp Zn."], "caution": "Some of these results are doubtful; see the notes after them.", "values": {"formation_energy_eV_per_atom": -0.14, "energy_above_hull_meV_per_atom": 52, "cohesive_energy_eV_per_atom": 2.43, "band_gap_eV": 0.0, "states_at_fermi_level_per_eV_per_atom": 0.32, "unenhanced_sommerfeld_coefficient_mJ_per_K2_per_mol_of_atoms": 0.75, "density_g_per_cm3": 9.11, "volume_Å3_per_atom": 15.36, "magnetic_order": "none", "formation_energy_with_spin_orbit_eV_per_atom": -0.139, "band_gap_with_spin_orbit_eV": 0.0, "states_at_fermi_level_with_spin_orbit_per_eV_per_atom": 0.32, "dimensions_of_bonding": 3, "is_polar": false, "nearest_neighbours_Å": {"Zn–Zn": 2.55, "Hf–Zn": 2.78}, "neighbours": {"Hf": "12 Zn (4 at 2.78, 4 at 2.85 and 4 at 2.86 Å) [cuboctahedron]", "Zn1": "8 Zn (4 at 2.75 and 4 at 2.88 Å) and 4 Hf at 2.86 Å [cuboctahedron]", "Zn2": "10 Zn at 2.55 to 2.88 Å and 2 Hf at 2.85 Å [cuboctahedron]", "Zn3": "10 Zn at 2.68 to 2.86 Å and 2 Hf at 2.78 Å [cuboctahedron]"}, "shortest_distances_of_other_pairs_Å": {"Hf–Hf": 3.99}, "lowest_mixture_of_other_formulas": [{"formula": "Hf6Zn23", "space_group": "Fm-3m", "share_of_atoms": 0.569, "formation_energy_eV_per_atom": -0.219, "structure_is_from": "Alexandria"}, {"formula": "Hf5Zn39", "space_group": "C2/m", "share_of_atoms": 0.431, "formation_energy_eV_per_atom": -0.155, "structure_is_by_analogy": true}], "energy_above_that_mixture_meV_per_atom": 52}, "structure": {"cell": {"a": 3.991, "b": 11.304, "c": 4.085}, "sites": [["Hf", "2a", 0, 0, 0], ["Zn", "2c", 0.5, 0, 0.5], ["Zn", "4i", 0, 0.32, 0], ["Zn", "4j", 0, 0.1671, 0.5]], "relaxed_in": "r²SCAN", "before_relaxation": {"source": "a calculated one from the Alexandria database", "space_group": "Cmmm", "cell": {"a": 4.053, "b": 11.441, "c": 4.127}, "sites": [["Hf", "2a", 0, 0, 0], ["Zn", "2c", 0.5, 0, 0.5], ["Zn", "4i", 0, 0.3213, 0], ["Zn", "4j", 0, 0.1661, 0.5]]}}, "notes_on_the_results": {"notes": ["Learned potentials relaxed some other structures of this formula and put them higher, and DFT didn't calculate them, so one may still be lower. The nearest is in space group P6/mmm, and is estimated to lie about 45 meV per atom higher.", "The relaxed crystal is itself among the listed phases, one from Alexandria.", "No lower state came from starting with parallel or opposed spins."]}, "run_times": {"relaxation_and_ground_state": ["The learned potential PET-MAD, first guess at the structure, which DFT may not use (6 atoms): 13 s on 4 vCPUs (AMD EPYC).", "r²SCAN single point, 10 runs: from 9 s (6 atoms, 420 k-points, light settings) to 21 s (12 atoms, 210 k-points, spin-polarised, light settings) on 4 vCPUs (AMD EPYC), summing to 2.2 min.", "r²SCAN single point, 3 runs (12 atoms, spin-polarised, light settings): from 8 s (288 k-points) to 11 s (270 k-points) on 16 vCPUs (AMD EPYC), summing to 28 s.", "r²SCAN relaxation (6 atoms, 400 k-points, 5 steps): 20 s on 4 vCPUs (AMD EPYC).", "r²SCAN relaxation (6 atoms, 972 k-points, 4 steps): 9 s on 16 vCPUs (AMD EPYC).", "r²SCAN single point with band energies (6 atoms, 480 k-points, bands at 369 k-points): 8 s on 16 vCPUs (AMD EPYC).", "r²SCAN single point with density of states (6 atoms, 300 k-points, 2,400-point k-mesh for the density of states): 16 s on 4 vCPUs (AMD EPYC).", "r²SCAN+SOC single point with density of states (6 atoms, 300 k-points, 2,400-point k-mesh for the density of states): 20 s on 16 vCPUs (AMD EPYC).", "Together these used 29 vCPU-minutes."]}}